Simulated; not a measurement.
{"formula": "Sb2TeSe2", "space_group": "R3m", "property": "Bader charges", "method": {"name": "r²SCAN+rVV10, with Bader's analysis of the density", "program": "our DFT code", "known_error": "In our tests on over 100 crystals, our DFT code's and VASP's mean charges of an element differed by 0.01 e in the median, and by about 0.3 e at most, in perchlorates, where our DFT code's match a calculation with all the electrons."}, "notes": ["Sites are numbered by element in the order of the structure's list, and are given only where an element's atoms differ by 0.05 e or more.", "A Bader charge is not an oxidation state: in a salt it's usually smaller, and in an alloy it also counts how the atoms share the space.", "Our own script averages the atoms' charges, and gives any maximum of the density on a bond between two like atoms of a non-metal or metalloid to those atoms.", "The values leave out spin–orbit coupling.", "The remaining notes are on the crystal's structure and ground state.", "The ground state's two gaps alone don't show whether spin–orbit coupling has inverted the bands.", "Without spin–orbit coupling, a narrow gap in r²SCAN+rVV10 of a compound of Sb, Te, Hg or Tl can be too wide as well as too narrow.", "With spin–orbit coupling a gap in r²SCAN+rVV10 is usually too narrow, unless the bands are inverted, so it needn't be nearer the real one than the gap without."], "caution": "The crystal's structure or ground state is in some doubt; see the notes after the results.", "values": {"mean_charges_e": {"Sb": 0.85, "Te": -0.3, "Se": -0.7}, "charges_of_unlike_sites_e": {"Sb1": 0.72, "Sb2": 0.99, "Se1": -0.76, "Se2": -0.64}, "mean_basin_volumes_Å3": {"Sb": 23.5, "Te": 37.7, "Se": 30.2}}, "structure": {"cell": {"a": 4.116, "c": 29.681}, "sites": [["Sb", "3a", 0, 0, 0], ["Sb", "3a", 0, 0, 0.2097], ["Te", "3a", 0, 0, 0.3928], ["Se", "3a", 0, 0, 0.6041], ["Se", "3a", 0, 0, 0.8258]], "relaxed_in": "r²SCAN+rVV10", "starting_structure": "a calculated one from the Materials Project"}, "ground_state": {"method": "r²SCAN+rVV10", "program": "our DFT code", "energy_above_hull_meV_per_atom": 9, "magnetic_order": "none"}, "notes_on_the_results": {"notes": ["The remaining notes are on the crystal's structure and ground state.", "Learned potentials relaxed some other structures of this formula and put them higher, and DFT didn't calculate them, so one may still be lower."]}, "run_times": {"this_property": ["Our DFT code, r²SCAN+rVV10 single point with Bader charges (5 atoms, 338 k-points): 14 s on 4 vCPUs (AMD EPYC)."]}}